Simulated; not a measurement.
{"formula": "CaW2O6", "space_group": "C2/m", "property": "effective masses", "method": {"name": "r²SCAN+U without spin–orbit coupling or phonons, as the bare bands' conductivity masses, averaged over each edge's carriers at 300 K", "program": "The DFT code and BoltzTraP2 26.3.1"}, "notes": ["A carrier's mass is the harmonic mean over directions.", "The distance to the next band is the least at one k-point, among the states within 0.1 eV of the edge.", "A density-of-states mass is that of one band with both spins which would hold as many carriers.", "Spin–orbit coupling on its heavy atoms can change the masses markedly.", "The moments are held in their order, which a real crystal may have lost at 300 K. Another order, even of nearly the same energy, can halve or double a heavy mass.", "These masses can depend strongly on the U, and with the same U two codes differed by a quarter in one of our tests. Real carriers in such a crystal may hop as small polarons, which are left out.", "Coordinates of k are in the reciprocal axes of the conventional cell.", "The remaining notes are on the crystal's structure and ground state.", "The gap in r²SCAN+U may be too narrow, but a U on Mo or W can also open a gap in a crystal that is really a metal.", "The magnetic orders were compared without spin–orbit coupling, which is strong on W, and can change which is lowest.", "r²SCAN+U can choose the wrong magnetic order, or give one to a crystal that really has none.", "A U can give moments to a compound with one d electron that really has none, as it does the metal SrVO₃, and VO₂, whose ions really pair.", "With a U, an order of the d orbitals can distort a crystal far more than it really does."], "caution": "Some of these results are doubtful; see the notes after them.", "structure": {"cell": {"a": 5.1, "b": 9.525, "c": 4.907, "beta": 91.25}, "sites": [["Ca", "2a", 0, 0, 0], ["W", "4h", 0, 0.3407, 0.5], ["O", "4i", 0.3701, 0, 0.7177], ["O", "8j", 0.1894, 0.182, 0.2867]], "relaxed_in": "r²SCAN+U (U = 3 eV on W)", "starting_structure": "a calculated one from the Alexandria database"}, "values": {"electron_mass_mₑ": 3.6, "electron_masses_by_direction_mₑ": {"along b": 2.3, "at 6° from a": 3.6, "at 6° from the normal to the ab plane": 8.0}, "electron_density_of_states_mass_mₑ": 3.7, "effective_density_of_conduction_states_at_300_K_per_cm3": 1.8e+20, "conduction_bottom_at": "zone-boundary point k = (0.5, 0.5, 0)", "distance_to_the_next_conduction_band_of_its_spin_eV": 0.39, "distance_to_the_conduction_bottom_of_the_other_spin_eV": 0.64, "hole_mass_mₑ": 5.1, "hole_masses_by_direction_mₑ": {"at 41° from c": 2.9, "along b": 6.0, "at 41° from the normal to the bc plane": 14}, "hole_density_of_states_mass_mₑ": 6.8, "effective_density_of_valence_states_at_300_K_per_cm3": 4.5e+20, "valence_top_at": "near k = (0.45, 0, −0.17)", "distance_to_the_next_valence_band_of_its_spin_eV": 0.03, "distance_to_the_valence_top_of_the_other_spin_eV": 2.19}, "ground_state": {"method": "r²SCAN+U", "program": "dft", "energy_above_hull_meV_per_atom": 84, "magnetic_order": "ferromagnetic", "kind_of_order_is_decided_in_this_method": false}, "notes_on_the_results": {"notes": ["HSE06 puts the valence top near k = (0, 0.5, 0.5), so the holes' masses may differ from these.", "The remaining notes are on the crystal's structure and ground state.", "The crystal's relaxation began in space group P-31m with 9 atoms in the primitive cell, and didn't keep that symmetry.", "One compound that might be among its lowest competing phases, W₈O₂₁ (from the Materials Project, space group Pbam, with 116 atoms in its primitive cell), went uncalculated, so the energy above the hull may be too low.", "The magnetic order is undecided, since an order that lay near or below parallel spins in rougher runs has no final run on this structure.", "A U works against bonds between atoms of Mo or W, and favours moments in their place: in our tests with r²SCAN, it removed the pairs of MoO₂'s measured structure, and took the real La₂Mo₂O₇ from 9 to 67 meV per atom above the hull. Here such atoms have moments and lie near enough to bond, so those moments, the structure and any gap may be false, and the crystal may seem more stable than it is."], "on_the_method": {"known_error": "We have no test on magnets or on bands as narrow as its electrons' and holes', whose masses depend strongly on the functional and the U, and whose real carriers often hop as small polarons."}}, "run_times": {"this_property": ["r²SCAN+U single point with band energies, 6 runs (9 atoms, 320 k-points, spin-polarised): from 10 s (bands at 97 k-points) to 20 s (bands at 299 k-points) on 16 vCPUs (AMD EPYC), summing to 92 s.", "BoltzTraP2, band interpolation and Boltzmann transport (9 atoms, 5 bands, 486 irreducible k-points): 8 s on 4 vCPUs (AMD EPYC).", "Together these used 25 vCPU-minutes."]}}